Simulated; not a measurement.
{"property": "XPS core-level shifts at a defect", "host": "bixbyite In₂O₃", "formula": "In2O3", "space_group": "Ia-3", "defect": "Hf on a site of In next to an interstitial F", "symbol": "Hf_In–F_i(0)", "charge": 0, "series": ["Core-level shifts of F in bixbyite In₂O₃", "Core-level shifts of Hf in bixbyite In₂O₃", "Core-level shifts of the host's atoms around a guest on a site of In next to an interstitial F in bixbyite In₂O₃"], "method": "Every value is calculated by DFT, and not measured, in the plane-wave PAW program VASP 6.6.1. The cell has 160 sites, on a lattice from r²SCAN in our DFT code, with one mean-value k-point, a cutoff of 410 eV and the PAW files F, Hf_sv_GW, In_d and O. The start is the lowest state of this charge in an earlier search of many sites, shapes and spins, in r²SCAN and HSE06. Its relaxation is in the meta-GGA r²SCAN, as a closed shell. That state's bonds, charges and core levels are used to choose at most three atoms, within 5.5 Å of the defect. On that structure, r²SCAN, the screened hybrid HSE06 and the GGA PBEsol give each one's binding energy as the difference of two total energies (ΔSCF), without and with a whole core hole. Its electron leaves the cell, the valence electrons relax, and the atoms and the other core electrons are held. The hole has no spin, and there is no spin–orbit coupling. Such an energy holds a constant of the PAW file, so only its shift is given, from a reference in the same supercell. Our own code aligns each cell with the perfect one by its far atoms' core levels, and takes out the potential of a charged defect's images, as Kumagai and Oba's point charges (Phys. Rev. B 89, 195205) in the crystal's calculated static permittivity. Bader charges are from critic2, with the smooth valence density summed in the whole density's basins, so they can differ from all-electron ones. The warm-ups start from neutral atoms' density, which in a charged cell draws a harmless warning from VASP's mixer (BRMIX).", "definitions": "A positive shift is to a higher binding energy. It's that between two peaks of one sample, with one Fermi level, in the limit of few defects. A defect that moves the Fermi level also moves all the peaks together, which isn't counted. A charged defect's own potential is counted, with no screening by free carriers or by a nearby defect of the other sign. The initial-state part is from the Kohn–Sham core level in the ground state, and the screening part is the rest, which is negative where the electrons screen the hole better than at the reference. The final state is the one that an SCF with a closed shell reached, and there are no satellites, widths or intensities. Few atoms lie beside a dilute defect, so a shift doesn't show that its peak could be seen. A small v is a vacancy.", "lab_check": "This method missed its lab check, whose mark was a mean miss of 25%. On 36 shifts of a host's atom with one or two known bonds changed, r²SCAN's mean miss was 0.63 eV, or 56% of the measured shifts' mean size (59% in HSE06 and 52% in PBEsol). Of the 34 that were measured at 0.3 eV or more, it gave 33 the right sign and 1 almost no shift, but it gave the smaller shift of Si–H in silicon the wrong sign. All are lines of O, C, Si, Ge or As, so no metal's line was checked, and none was measured at a lone defect in a bulk crystal. They are of the same bond at a surface, at an interface or in a film, where its strain, screening and charge differ. Our shift was too large in 13 of the 14 where our defect was charged (mostly O–H), and too small in 15 of the 22 where it was neutral. On 6 shifts between two forms of a guest, mostly in heavily doped or implanted samples, r²SCAN's mean miss was 2.55 eV (89%), with every sign right. Most of that miss is from two shifts in SiO₂ between forms of opposite charge, which it made about 2.5 times too large.", "known_error": "In our tests in r²SCAN, a cell about twice as large moved 35 shifts at 16 charged defects by a mean 0.02 eV (1.5% of their mean size) and at most 0.08, and 12 shifts at 6 neutral ones by a mean 0.04 eV (6%) and at most 0.15, at a deep defect in silicon. A cutoff of 600 eV with harder PAW files for the light elements moved 20 shifts by a mean 0.01 eV (0.7%). Like atoms' core levels in the perfect cells differ by up to 0.04 eV, and mostly by under 0.01, so a shift of under 0.1 eV means little. Searching 61 defects again, with three times the random moves, found a lower state at 7 of their 183 stable charges (4%).", "notes": ["In our tests on a few gas molecules, this PAW file for Hf, with its frozen core, made Hf 4f shifts from the HfO₂ molecule's line about 0.3 eV (19%) larger than all-electron ΔSCF's in PySCF."], "lines": [{"line": "F 1s", "atom": "F1", "which": "the defect's own F", "neighbours_in_r²SCAN": "1 Hf at 2.10 Å, 2 In at 2.21 to 2.27 Å and 6 O at 2.35 to 2.69 Å", "Bader_charge_in_r²SCAN_e": -0.79, "against": "the line of F_O(+1) in the same crystal", "shift_eV": {"r²SCAN": -1.2, "HSE06": -1.24, "PBEsol": -1.03}, "agreement_between_methods": "The three methods agree on the sign. They span 0.21 eV, or 18% of their mean size.", "parts_in_r²SCAN_eV": {"initial_state": -1.44, "screening": 0.24}, "alignment_and_images_included_in_r²SCAN_eV": -0.26, "reference_sites_in_r²SCAN": [{"neighbours": "4 In at 2.23 to 2.42 Å and 5 O at 2.75 to 2.84 Å", "Bader_charge_e": -0.81}]}, {"line": "Hf 4f", "atom": "Hf2", "which": "the defect's own Hf", "neighbours_in_r²SCAN": "6 O at 2.06 to 2.19 Å and 1 F at 2.10 Å", "Bader_charge_in_r²SCAN_e": 2.67, "against": "the line of Hf_In(+1) in the same crystal", "shift_eV": {"r²SCAN": -0.34, "HSE06": -0.36, "PBEsol": -0.33}, "agreement_between_methods": "The three methods agree on the sign. They span 0.03 eV, or 9% of their mean size.", "parts_in_r²SCAN_eV": {"initial_state": -0.36, "screening": 0.02}, "alignment_and_images_included_in_r²SCAN_eV": -0.25, "reference_sites_in_r²SCAN": [{"neighbours": "6 O at 2.06 to 2.17 Å", "Bader_charge_e": 2.62}]}, {"line": "O 1s", "atom": "O3", "which": "the O whose bonds the defect changes most, or one of several such, which is on or near a site of its own, 2.1 Å from the nearest part of the defect", "neighbours_in_r²SCAN": "1 Hf at 2.06 Å, 3 In at 2.08 to 2.62 Å and 1 F at 2.38 Å", "Bader_charge_in_r²SCAN_e": -1.29, "against": "the line of O in the perfect crystal", "shift_eV": {"r²SCAN": -0.41, "HSE06": -0.42, "PBEsol": -0.38}, "agreement_between_methods": "The three methods agree on the sign. They span 0.04 eV, or 10% of their mean size.", "parts_in_r²SCAN_eV": {"initial_state": -0.6, "screening": 0.19}, "alignment_and_images_included_in_r²SCAN_eV": 0.03, "reference_sites_in_r²SCAN": [{"neighbours": "4 In at 2.13 to 2.23 Å", "Bader_charge_e": -1.29}]}], "structure_in_r²SCAN": {"shape": "One F lies between the sites, with 1 Hf at 2.10 Å, 3 In at 2.21 to 2.74 Å and 6 O at 2.35 to 2.69 Å. One Hf lies on a 6-fold site of In, with 6 O at 2.06 to 2.19 Å and 1 F at 2.10 Å. Those two atoms are 2.10 Å apart. The site of In that holds Hf is of kind 2 of 2, which has 6 O at 2.13 to 2.23 Å in the perfect crystal.", "largest_force_eV_per_Å": 0.03, "triplet_above_the_closed_shell_at_this_structure_and_k_point_eV": 2.37, "nearest_and_most_shifted_atoms": {"columns": "atom, x, y and z (Å from the defect's middle), Bader charge (e), and initial-state shift (eV; F 1s, Hf 4f, In 3d and O 1s) from its own site in the perfect crystal, or for one of the defect's own atoms from its reference", "rows": ["F1 -0.740 -0.397 0.633 -0.79 -1.44", "Hf2 0.740 0.397 -0.633 +2.67 -0.36", "O3 0.133 1.813 0.739 -1.29 -0.60", "O4 1.819 -0.595 0.847 -1.31 -0.02", "O5 -0.456 -1.142 -1.579 -1.29 -0.24", "O6 -0.593 1.590 -1.859 -1.32 +0.00", "O7 2.100 1.937 -1.377 -1.31 +0.01", "O8 2.198 -0.706 -1.840 -1.32 +0.02", "In9 -1.741 0.757 2.232 +1.97 +0.03", "In10 -2.042 -2.021 -0.275 +1.98 +0.05", "O11 -3.027 -0.731 1.358 -1.27 -0.44", "O12 -0.622 -0.744 3.257 -1.27 -0.07", "O13 -0.519 -3.076 0.781 -1.28 -0.05", "In14 0.783 -2.047 2.201 +1.96 +0.14", "O15 -2.839 2.013 0.819 -1.28 +0.11", "O16 -3.250 -0.645 -1.492 -1.28 +0.07", "In17 0.819 2.990 -2.849 +1.93 +0.17", "In18 0.854 3.059 2.236 +1.95 -0.19", "In19 -4.320 -2.107 2.239 +1.94 -0.20", "O20 -5.660 -1.109 0.797 -1.29 -0.14"]}, "references": {"F_O(+1)": "One F lies on a 4-fold site of O, with 4 In at 2.23 to 2.42 Å and 5 O at 2.75 to 2.84 Å.", "Hf_In(+1)": "One Hf lies on a 6-fold site of In, with 6 O at 2.06 to 2.17 Å. The site of In that holds Hf is of kind 2 of 2, which has 6 O at 2.13 to 2.23 Å in the perfect crystal."}, "primitive_cell_Å": ["5.0785 5.0785 5.0785", "5.0785 -5.0785 -5.0785", "-5.0785 5.0785 -5.0785"], "supercell_matrix": [[-1, 1, 0], [-1, -1, -2], [-1, -2, -1]], "nearest_image_Å": 14.4}, "run_times": ["r²SCAN relaxation in VASP, with core levels and a triplet's single point, 3 runs (160 to 161 atoms): 981 to 1,762 s each on 16 vCPUs (AMD EPYC, Intel Xeon).", "r²SCAN relaxation of the perfect cell in VASP, with core levels and Bader charges (160 atoms): 545 s on 16 vCPUs (AMD EPYC).", "r²SCAN single point in VASP, and its Bader charges in critic2, 4 runs (160 to 161 atoms): 414 to 965 s each on 16 vCPUs (AMD EPYC).", "r²SCAN single points without a core hole and with each, in VASP, from a semilocal warm-up, 4 runs (160 to 161 atoms): 545 to 3,538 s each on 16 vCPUs (AMD EPYC, Intel Xeon).", "HSE06 single point without a core hole, in VASP, from a semilocal warm-up, 4 runs (160 to 161 atoms): 1,614 to 2,681 s each on 16 vCPUs (AMD EPYC, Intel Xeon).", "HSE06 single point with a core hole, in VASP, from a semilocal warm-up, 6 runs (160 to 161 atoms): 1,637 to 2,764 s each on 16 vCPUs (AMD EPYC, Intel Xeon).", "PBEsol single points without a core hole and with each, in VASP, from a semilocal warm-up, 4 runs (160 to 161 atoms): 446 to 1,776 s each on 16 vCPUs (AMD EPYC).", "PBEsol single point without a core hole, in VASP, from a semilocal warm-up (160 atoms): 215 s on 16 vCPUs (AMD EPYC)."]}